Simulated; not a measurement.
{"formula": "C11H10BF2IN2", "space_group": "P-1", "property": "relaxed structure and formation energy", "method": {"name": "r²SCAN+rVV10", "program": "dft", "known_error": "On molecular and organic crystals with hydrogen in our tests, none with a Hubbard U, it put 14 formation energies 0.1 eV per atom below their measured enthalpies, and made volumes 5% too small, on average. Its competing phases and elements may have used any of our builds. Put on one zero, their energies agreed within 0.13 meV per atom in nine of ten, but about one magnetic run in fifty ended in another state."}, "notes": ["The values with spin–orbit coupling rest on a further run, with no atom moved. All the others leave it out.", "The hull is built from a list of measured and predicted phases of these elements, in the same method. Most of those were relaxed by a learned potential and then loosely by DFT, which in a few left the potential's cell as it was.", "The formation energy leaves out zero-point energy, which matters with so much hydrogen.", "The cohesive energy is relative to free atoms, and not to free molecules.", "An organic compound can lie far above the hull and still keep, since its bonds change only over high barriers.", "The groups are judged by their atoms' distances, and leave out bonds to metals.", "A label such as C1 counts that element's sites, in the structure's order.", "Our list of phases has no other structure of this formula, so none was compared."], "caution": "Some of these results are doubtful; see the notes after them.", "structure": {"cell": {"a": 7.241, "b": 8.464, "c": 9.979, "alpha": 95.06, "beta": 93.26, "gamma": 113.36}, "sites": [["C", "2i", 0.0104, 0.1853, 0.3082], ["C", "2i", 0.021, 0.7294, 0.7993], ["C", "2i", 0.0642, 0.448, 0.2427], ["C", "2i", 0.149, 0.4674, 0.3762], ["C", "2i", 0.2597, 0.6172, 0.465], ["C", "2i", 0.3417, 0.6085, 0.59], ["C", "2i", 0.4193, 0.4821, 0.7561], ["C", "2i", 0.4239, 0.3427, 0.8342], ["C", "2i", 0.477, 0.0681, 0.3116], ["C", "2i", 0.4628, 0.7436, 0.693], ["C", "2i", 0.489, 0.3373, 0.2045], ["H", "2i", 0.0347, 0.9515, 0.6854], ["H", "2i", 0.0664, 0.5517, 0.1863], ["H", "2i", 0.2814, 0.7418, 0.4334], ["H", "2i", 0.279, 0.279, 0.8757], ["H", "2i", 0.3164, 0.0041, 0.3255], ["H", "2i", 0.3955, 0.2754, 0.111], ["H", "2i", 0.4473, 0.2428, 0.7697], ["H", "2i", 0.4366, 0.9581, 0.6066], ["H", "2i", 0.5035, 0.0092, 0.2166], ["H", "2i", 0.4563, 0.6047, 0.0827], ["B", "2i", 0.1752, 0.2708, 0.5568], ["N", "2i", 0.1129, 0.3048, 0.414], ["N", "2i", 0.3177, 0.4496, 0.6327], ["I", "2i", 0.1672, 0.8467, 0.9889], ["F", "2i", 0.0048, 0.1989, 0.6277], ["F", "2i", 0.2694, 0.1563, 0.5464]], "relaxed_in": "r²SCAN+rVV10", "before_relaxation": {"source": "a measured one from the Crystallography Open Database", "space_group": "P-1", "cell": {"a": 7.311, "b": 8.56, "c": 10.349, "alpha": 93.03, "beta": 95.91, "gamma": 113.34}, "sites": [["C", "2i", 0.0141, 0.1945, 0.32], ["C", "2i", 0.0184, 0.72, 0.7854], ["C", "2i", 0.0676, 0.4553, 0.2544], ["C", "2i", 0.153, 0.4726, 0.3845], ["C", "2i", 0.2649, 0.6199, 0.4712], ["C", "2i", 0.3466, 0.6092, 0.5932], ["C", "2i", 0.4216, 0.4804, 0.7574], ["C", "2i", 0.4242, 0.3413, 0.8365], ["C", "2i", 0.465, 0.071, 0.3133], ["C", "2i", 0.47, 0.7412, 0.6936], ["C", "2i", 0.4833, 0.3404, 0.2055], ["H", "2i", 0.027, 0.921, 0.674], ["H", "2i", 0.073, 0.547, 0.206], ["H", "2i", 0.283, 0.731, 0.441], ["H", "2i", 0.309, 0.293, 0.867], ["H", "2i", 0.33, 0.017, 0.335], ["H", "2i", 0.399, 0.287, 0.128], ["H", "2i", 0.434, 0.251, 0.786], ["H", "2i", 0.45, 0.952, 0.619], ["H", "2i", 0.477, 0.016, 0.236], ["H", "2i", 0.479, 0.607, 0.093], ["B", "2i", 0.1796, 0.2746, 0.5619], ["N", "2i", 0.1177, 0.3114, 0.4229], ["N", "2i", 0.3203, 0.4507, 0.6371], ["I", "2i", 0.1623, 0.8357, 0.9692], ["F", "2i", 0.0107, 0.1998, 0.6262], ["F", "2i", 0.2774, 0.1647, 0.5557]]}}, "values": {"formation_energy_eV_per_atom": -0.35, "energy_above_hull_meV_per_atom": 215, "cohesive_energy_eV_per_atom": 5.06, "band_gap_eV": 1.83, "gap_is_direct": false, "least_direct_gap_eV": 1.85, "density_g_per_cm3": 2.06, "volume_Å3_per_atom": 10.3, "magnetic_order": "none", "formation_energy_with_spin_orbit_eV_per_atom": -0.349, "band_gap_with_spin_orbit_eV": 1.81, "least_direct_gap_with_spin_orbit_eV": 1.84, "covalent_groups_of_non_metals_per_formula_unit": {"C11H10BF2IN2": 1}, "dimensions_of_bonding": 0, "is_polar": false, "nearest_neighbours_Å": {"C–H": 1.08, "C–N": 1.35, "C–C": 1.37, "B–F": 1.39, "C–I": 2.07}, "neighbours": {"C1": "1 H at 1.08 Å, 1 N at 1.35 Å and 1 C at 1.40 Å (N–C–C 109°)", "C2": "2 C at 1.39 and 1.40 Å (108° apart) and 1 I at 2.07 Å", "C3, C5 and C11": "1 H at 1.08 Å and 2 C at 1.37 to 1.41 Å (C–C–C 106 to 121°)", "C4, C6 and C7": "1 N at 1.35 to 1.39 Å and 2 C at 1.37 to 1.48 Å", "C8 and C9": "3 H at 1.09 to 1.10 Å and 1 C at 1.48 Å", "C10": "3 C (1 at 1.38, 1 at 1.42 and 1 at 1.48 Å)", "H1, H2, H3, H4, H5, H6, H7, H8, H9 and H10": "1 C at 1.08 to 1.10 Å", "B": "2 F at 1.39 and 1.40 Å (108° apart) and 2 N at 1.55 and 1.56 Å", "N1 and N2": "2 C at 1.35 to 1.39 Å (108° apart) and 1 B at 1.55 to 1.56 Å", "I": "1 C at 2.07 Å", "F1 and F2": "1 B at 1.39 to 1.40 Å"}, "lowest_mixture_of_other_formulas": [{"formula": "C", "share_of_atoms": 0.37}, {"formula": "NH4I", "space_group": "P4/nmm", "share_of_atoms": 0.222, "formation_energy_eV_per_atom": -0.499, "structure_is_from": "the Materials Project"}, {"formula": "BNH3F3", "space_group": "Pbca", "share_of_atoms": 0.198, "formation_energy_eV_per_atom": -1.88, "structure_is_from": "the Materials Project"}, {"formula": "CH4", "space_group": "I-43m", "share_of_atoms": 0.185, "formation_energy_eV_per_atom": -0.258, "structure_is_from": "the Materials Project"}, {"formula": "BN", "space_group": "P6_3/mmc", "share_of_atoms": 0.025, "formation_energy_eV_per_atom": -1.409, "structure_is_from": "the Materials Project"}], "energy_above_that_mixture_meV_per_atom": 215}, "measured": ["Measured at 132 K: a = 7.311 Å, b = 8.560 Å, c = 10.349 Å, α = 93.03°, β = 95.91° and γ = 113.34° (Chem.Commun., 2014; COD 7115783). The relaxed volume is 5.4% smaller. In the measured cell, the relaxed fractional coordinates put every atom but H within 0.22 Å of its measured place, and every H within 0.32 Å. A measured place of H is often rough, above all where it was found with X-rays, which hardly see H and put it too near the atom that it is bonded to."], "notes_on_the_results": {"notes": ["DFT reaches this structure both by itself and after a learned potential has taken the relaxation's first steps. No distortion of lower symmetry was looked for, except any that an order of spins or orbitals brings, so the crystal may be unstable against one.", "Its volume ends 5% smaller than in the measured structure from which it began. The calculation leaves out thermal and zero-point expansion.", "The strongest bonds, judged by their lengths, form separate C₁₁H₁₀BN₂IF₂ groups, and the shortest contact between those is H–F at 2.31 Å. Between atoms other than H it is C–F at 3.05 Å.", "The formation energy is relative to graphite, H₂ molecules, α-rhombohedral B, N₂ molecules, solid I₂ and F₂ molecules.", "No moments survive from a start with parallel spins.", "The band gap is indirect, from the zone-boundary point k = (0, 0.5, −0.5) to the zone-boundary point k = (0, 0, 0.5). The least direct gap lies at a point near k = (0.02, −0.13, 0.44). Here k is in the reciprocal axes of the conventional cell.", "In our tests on crystals of molecules, so narrow a gap in r²SCAN+rVV10 was typically 25 to 40% narrower than HSE06's, which may itself be too narrow."]}, "run_times": {"relaxation_and_ground_state": ["The learned potential PET-MAD, first guess at the structure, which DFT may not use (54 atoms): 48 s on 4 vCPUs (AMD EPYC).", "r²SCAN+rVV10 single point, 3 runs (54 atoms, 18 k-points): from 8 s to 17 s (spin-polarised) on 16 vCPUs (AMD EPYC), summing to 38 s.", "r²SCAN+rVV10 relaxation, 4 runs (54 atoms): from 12 s (24 k-points, 2 steps) to 37 s (18 k-points, 15 steps) on 16 vCPUs, summing to 1.7 min.", "r²SCAN+rVV10 single point with band energies, 3 runs (54 atoms, 24 k-points): from 10 s (bands at 15 k-points) to 28 s (bands at 108 k-points) on 16 vCPUs, summing to 61 s.", "r²SCAN+rVV10+SOC single point with band energies (54 atoms, 18 k-points, bands at 14 k-points): 26 s on 16 vCPUs (AMD EPYC).", "Together these used 64 vCPU-minutes."]}}